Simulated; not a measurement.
{"formula": "Pd3AuAs8", "space_group": "R-3", "property": "Mössbauer parameters", "of": {"nucleus": "197Au"}, "method": {"name": "r²SCAN", "program": "dft", "known_error": "Those of linear gold(I) were 11 to 38% too small, and those of square-planar gold(III) up to 1.9 mm/s off, most of all where the measured one is near zero."}, "notes": ["Spin–orbit coupling is left out, which can move the gradients at and beside Au. In our tests it moved some heavy elements' by next to nothing, and Bi's in Bi₂Se₃ by over half.", "The line was fitted to shifts from −1.47 to +2.45 mm/s, so one outside that range may be further off."], "values": {"sites": {"Au": {"isomer_shift_mm_per_s": null, "quadrupole_splitting_mm_per_s": -0.14, "Vzz_1e21_V_per_m2": -1.29, "asymmetry": 0, "Vzz_axis": "along c"}}}, "structure": {"cell": {"a": 8.593, "c": 10.545}, "sites": [["Pd", "9d", 0.5, 0, 0.5], ["Au", "3b", 0, 0, 0.5], ["As", "6c", 0, 0, 0.1157], ["As", "18f", 0.0115, 0.2613, 0.3694]], "relaxed_in": "r²SCAN", "starting_structure": "a calculated one, made by putting other elements into a structure from the Materials Project or the Crystallography Open Database and relaxing it with the learned potential PET-OMat"}, "ground_state": {"method": "r²SCAN", "program": "dft", "energy_above_hull_meV_per_atom": 8, "magnetic_order": "none"}, "notes_on_the_results": {"notes": ["The parameters are for atoms at rest. Velocities are for the γ ray of 77.3 keV. The splitting has the sign of eQVzz, for the ground level's tabulated quadrupole moment Q of +547 mb (Stone, IAEA, INDC(NDS)-0833, 2021).", "At Au the isomer shift comes out as +2.90 mm/s.", "By Löwdin's projections in the DFT code, Au's d orbitals hold 9.39 electrons, and dxy + dx²−y² − (dxz + dyz)/2 − dz² is −0.04, with z along the axis of Vzz. These counts move charge from anions to cations, so they compare only between sites with like neighbours, and to about 0.03 electron. A positive imbalance makes Vzz more positive, but uneven p orbitals, which aren't counted, often outweigh it.", "The isomer shift is against a source in Pt, from the density at the nucleus by a straight line that is fitted to the measured shifts of 12 sites. It misses those by nearly a fifth of their range, so the shift isn't given as a value."]}, "run_times": {"this_property": ["r²SCAN single point with electric field gradients (12 atoms, 864 k-points): 64 s on 4 vCPUs (Intel Xeon).", "r²SCAN single point with electric field gradients on a coarser k-mesh as a check (12 atoms, 432 k-points): 80 s on 4 vCPUs (Intel Xeon).", "r²SCAN single point (12 atoms, 432 k-points): 15 s on 16 vCPUs (AMD EPYC).", "Together these used 14 vCPU-minutes."]}}